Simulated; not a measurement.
{"what": "The passage of one Cs atom through monolayer h-BN with a single N vacancy.", "series": ["Metals through monolayer h-BN with a single N vacancy (the metal changes)", "Cs through openings in monolayer h-BN (the opening changes)"], "method": "Plane-wave PAW DFT in our DFT code, with a smooth cutoff about 510 eV, Gaussian smearing of 0.01 eV, a dipole correction and a search for lower electronic states at each minimum and top. Structures, and every value that names no other method, are from r²SCAN+rVV10 on Γ alone, at its own lattice constant. The values of HSE06+rVV10, rev-vdW-DF2, RPBE are single points at those structures, and not their own minima or saddles. HSE06's rVV10 has our DFT code's own fitted damping. RPBE has no dispersion. The periodic cell is neutral, with one guest, and the sheet free-standing, with no substrate, metal film or field. Energies are static, with no zero-point or thermal terms, and with collinear spin and no spin–orbit coupling.", "search": "The learned potential PET-MAD-S 1.6 proposed the structures: it dropped the atom on up to ten spots of each face (or of one, where they're alike) and put it at 16 random places in the sheet, all within 2.3 Å of the defect's middle, and relaxed 14 ways through, of which 3 had their minima relaxed in DFT. The minima and tops given here were then relaxed in r²SCAN+rVV10, with every atom free and the cell fixed, the tops by a climbing elastic band. The atom was also dropped into the widest channel in r²SCAN+rVV10 itself. The path is the lowest over all those hops, which may be joined through copies by symmetry. Hops that looked far lower than the highest weren't climbed. No path was tried on which the atom stays behind in place of one of the sheet's, so a lower route may exist.", "lab_check": "The barriers are unchecked, as we found no measured one for a metal's passage through a known opening. Against related measurements, mostly on supported sheets or bulk crystals, r²SCAN+rVV10 missed two of our marks. Taking a top under the free atom's energy plus 0.3 eV as passable, it gave 4 of 5 reported outcomes (3 of them inferred with DFT's help), but not the only one that was blocked, Au at bilayer silica. For K on graphene it gave a binding 46% (0.46 eV) stronger, and a height just over 7% lower, than those on graphite, against marks of 25% and 7%. It met our marks on 6 bond lengths in graphene's holes (1.2% off on average; 4 are EXAFS fits of N-doped carbon powders) and on adatoms' sites and magnetism (5 of 6 right, but not Co's site).", "known_errors": "The search can miss a lower path or minimum. A second one, with other random starts and twice the effort, moved 5 of 58 random cases' barriers by over 0.1 eV: one down by 0.4 eV (53%), and four up by 8 to 14%. Another learned potential led DFT to a barrier over 0.1 eV lower in 2 of 27 (by 4 to 5%), and to such a deeper minimum in 1 of 28 (by 7% of its binding). Cells about twice as large moved 10 barriers by 0.05 eV on average (1.5% of their mean, but 45% of the smallest), and their binding energies by up to 7%, though the cases that depend most on the k-mesh weren't among them. In 4 cases VASP, on the same structures, differed by up to 0.02 eV in the barrier (at most 8%) and up to 0.13 eV in the binding energy (29% of that one).", "definitions": "A minimum counts if the guest has pulled none of the sheet's atoms from its place and lies within 3.1 Å of the defect's axis, or else only where no other was found. A landing is the lowest such one that an atom dropped from that side relaxed into, which can lie within the sheet, or at which the proposed paths stopped at over 0.5 Å from the middle on that side, if the way from there has the same top. A barrier is the path's top over that landing, so it leaves out the energy to get away again afterwards. The binding energy is the free atom's and the empty sheet's, less that of the deepest minimum that counts, which needn't lie on the path. A height is over the sheet's middle plane, as that lies about the atom. The solid metal is bcc Cs.", "empty_sheet": {"cell": "B36N35", "unstrained_lattice_constant_A": 2.499, "faces_are_alike": false, "widest_straight_channel_radius_to_the_nuclei_A": 1.39, "buckling_A": 0.49, "cell_moment_muB": {"r²SCAN+rVV10": 1.0, "HSE06+rVV10": 1.0, "rev-vdW-DF2": 1.0, "RPBE": 1.0}, "highest_filled_and_lowest_empty_level_from_the_upper_vacuum_eV": {"r²SCAN+rVV10": [-3.67, -2.22], "HSE06+rVV10": [-3.92, -2.13]}, "about": "This is the lowest form that was found from starts near the plain cut. One whose atoms have hopped to other sites could be lower.", "largest_move_as_the_opening_relaxed_A": 0.35}, "free_atom_moment_muB": {"r²SCAN+rVV10": 1.0, "HSE06+rVV10": 1.0, "rev-vdW-DF2": 1.0, "RPBE": 1.0}, "outcome": "In r²SCAN+rVV10 the cell's moment is 0 μB at the upper landing and 2 at the top, so the barrier assumes that the spin changes freely on the way.", "energies": {"barrier_from_above_eV": {"r²SCAN+rVV10": 10.03, "HSE06+rVV10": 10.22, "rev-vdW-DF2": 10.08, "RPBE": 10.11}, "barrier_from_below_eV": {"r²SCAN+rVV10": 10.03, "HSE06+rVV10": 10.22, "rev-vdW-DF2": 10.08, "RPBE": 10.11}, "binding_energy_eV": {"r²SCAN+rVV10": 1.42, "HSE06+rVV10": 1.4, "rev-vdW-DF2": 1.47, "RPBE": 1.16}, "top_over_the_free_atom_eV": {"r²SCAN+rVV10": 8.61, "HSE06+rVV10": 8.82, "rev-vdW-DF2": 8.61, "RPBE": 8.96}, "deepest_minimum_over_the_solid_metal_eV": {"r²SCAN+rVV10": -0.64}, "top_over_the_solid_metal_eV": {"r²SCAN+rVV10": 9.39}, "deepest_minimum_over_an_adatom_on_the_perfect_sheet_eV": {"r²SCAN+rVV10": -1.14, "HSE06+rVV10": -1.12, "rev-vdW-DF2": -1.17, "RPBE": -1.25}, "top_over_an_adatom_on_the_perfect_sheet_eV": {"r²SCAN+rVV10": 8.89, "HSE06+rVV10": 9.1, "rev-vdW-DF2": 8.91, "RPBE": 8.86}}, "agreement": {"barrier_from_above": "The 4 functionals span 0.19 eV (2% of r²SCAN+rVV10's value), and agree on the sign.", "binding_energy": "The 4 functionals span 0.31 eV (22% of r²SCAN+rVV10's value), and agree on the sign.", "top_over_the_free_atom": "The 4 functionals span 0.35 eV (4% of r²SCAN+rVV10's value), and agree on the sign."}, "rates": {"about": "log₁₀ of the passages a second of an atom at the upper landing, by Arrhenius's law with an assumed, and not calculated, attempt frequency of 10¹³ per second. It leaves out getting away on the far side, and the atom's leaving by easier ways.", "at_100_C": {"r²SCAN+rVV10": -122.5, "HSE06+rVV10": -125.0, "rev-vdW-DF2": -123.1, "RPBE": -123.5, "spread_in_decades": 2.6}, "at_400_C": {"r²SCAN+rVV10": -62.1, "HSE06+rVV10": -63.5, "rev-vdW-DF2": -62.5, "RPBE": -62.7, "spread_in_decades": 1.4}}, "landing_from_above": {"height_A": 2.88, "nearest_neighbours_A": {"N": [3.11, 3.24], "B": [3.11, 3.44, 3.45, 3.45]}, "guest_hirshfeld_moment_muB": 0.0, "guest_bader_charge_e": 0.84, "largest_move_of_a_sheet_atom_A": 0.33, "cell_moment_muB": {"r²SCAN+rVV10": 0.0, "HSE06+rVV10": 0.0, "rev-vdW-DF2": 0.0, "RPBE": 0.0}, "highest_filled_and_lowest_empty_level_from_the_upper_vacuum_eV": {"r²SCAN+rVV10": [-2.63, -0.65], "HSE06+rVV10": [-2.99, -0.99]}}, "landing_from_below": {"height_A": -2.89, "nearest_neighbours_A": {"N": [3.11, 3.25], "B": [3.12, 3.44, 3.45, 3.45]}, "guest_hirshfeld_moment_muB": 0.0, "guest_bader_charge_e": 0.84, "largest_move_of_a_sheet_atom_A": 0.72, "cell_moment_muB": {"r²SCAN+rVV10": 0.0, "HSE06+rVV10": 0.0, "rev-vdW-DF2": 0.0, "RPBE": 0.0}, "highest_filled_and_lowest_empty_level_from_the_upper_vacuum_eV": {"r²SCAN+rVV10": [-3.84, -1.87], "HSE06+rVV10": [-4.19, -2.2]}}, "top_of_the_path": {"height_A": -0.17, "nearest_neighbours_A": {"B": [2.41, 2.49, 2.92, 3.01, 3.17, 3.26], "N": [2.43, 2.69, 2.88, 2.89, 3.02, 3.03]}, "guest_hirshfeld_moment_muB": 0.23, "guest_bader_charge_e": 0.79, "sheet_bonds_opened": ["B–N from 1.45 to 4.23 Å"], "largest_move_of_a_sheet_atom_A": 2.77, "cell_moment_muB": {"r²SCAN+rVV10": 2.0, "HSE06+rVV10": 2.0, "rev-vdW-DF2": 2.0, "RPBE": 2.0}, "highest_filled_and_lowest_empty_level_from_the_upper_vacuum_eV": {"r²SCAN+rVV10": [-4.53, -2.46], "HSE06+rVV10": [-4.95, -2.3]}, "energy_of_bending_the_sheet_alone_eV": 9.75}, "path": {"about": "From above to below, in r²SCAN+rVV10. Energies count from the landing from above, and the images' include the smearing's entropy.", "steps": [{"minimum_eV": 0.0, "height_A": 2.88, "nearest_neighbours_A": {"N": [3.11, 3.24], "B": [3.11, 3.44, 3.45, 3.45]}}, {"hop": "climbed", "top_eV": 10.03, "images_height_A": [2.88, 2.93, 2.31, -0.17, -2.85, -2.95, -2.89, -2.89, -2.89], "images_eV": [0.0, 2.06, 5.23, 10.03, 3.92, 0.08, 0.01, 0.01, 0.0], "images_cell_moment_muB": [0.0, 0.0, 0.0, 0.0, 0.0, 0.0, 0.0, 0.0, 0.0]}, {"minimum_eV": 0.0, "height_A": -2.89, "nearest_neighbours_A": {"N": [3.11, 3.25], "B": [3.12, 3.44, 3.45, 3.45]}}], "crosses_this_far_from_the_axis_A": 0.6, "higher_paths_tops_eV": [10.91, 11.29]}, "structures": {"about": "Cartesian positions in Å, from r²SCAN+rVV10, of the guest and of 24 of the sheet's atoms about its way.", "cell": [[14.996, 0.0, 0.0], [-7.498, 12.987, 0.0], [0.0, 0.0, 14.0]], "empty": ["B -1.09 0.70 0.12", "B -2.47 2.87 -0.01", "N -1.21 2.15 -0.03", "B 1.24 -3.60 -0.13", "B 0.00 -1.43 -0.35", "N 1.23 -2.14 -0.17", "B 1.09 0.70 0.12", "N 2.39 0.00 0.14", "B 0.00 2.91 -0.05", "N 1.21 2.15 -0.03", "N 0.00 4.34 -0.08", "B 2.47 -1.44 0.01", "N 3.73 -2.16 0.04", "B 3.68 0.71 0.12", "B 2.47 2.87 -0.01", "N 3.72 2.15 0.07", "N -3.73 -2.16 0.03", "B -3.68 0.71 0.12", "N -2.39 0.00 0.14", "N -3.72 2.15 0.07", "B -1.24 -3.60 -0.13", "N 0.00 -4.33 -0.15", "B -2.47 -1.44 0.00", "N -1.23 -2.14 -0.17"], "landing_from_above": ["Cs -1.25 1.61 2.80", "B -0.95 0.49 -0.09", "B -2.42 2.81 -0.22", "N -1.16 2.06 -0.27", "B 1.21 -3.53 -0.25", "B -0.11 -1.28 -0.35", "N 1.18 -2.06 -0.28", "B 1.11 0.73 0.44", "N 2.40 0.01 0.29", "B 0.02 2.87 -0.13", "N 1.23 2.17 0.17", "N 0.01 4.33 -0.16", "B 2.43 -1.40 -0.01", "N 3.70 -2.14 -0.02", "B 3.69 0.72 0.25", "B 2.49 2.88 0.15", "N 3.74 2.17 0.24", "N -3.76 -2.18 0.19", "B -3.66 0.69 0.15", "N -2.39 -0.03 0.25", "N -3.69 2.13 -0.01", "B -1.25 -3.59 -0.08", "N -0.01 -4.31 -0.20", "B -2.50 -1.46 0.14", "N -1.27 -2.15 -0.06"], "landing_from_below": ["Cs -1.25 1.62 -2.80", "B -0.94 0.49 0.09", "B -2.42 2.81 0.22", "N -1.16 2.06 0.27", "B 1.21 -3.53 0.25", "B -0.11 -1.28 0.35", "N 1.18 -2.06 0.28", "B 1.10 0.73 -0.44", "N 2.40 0.01 -0.29", "B 0.02 2.87 0.14", "N 1.23 2.17 -0.17", "N 0.01 4.33 0.17", "B 2.43 -1.40 0.01", "N 3.70 -2.14 0.02", "B 3.69 0.72 -0.25", "B 2.49 2.88 -0.14", "N 3.74 2.17 -0.24", "N -3.76 -2.18 -0.19", "B -3.66 0.69 -0.15", "N -2.39 -0.03 -0.25", "N -3.69 2.13 0.01", "B -1.25 -3.59 0.08", "N -0.01 -4.31 0.20", "B -2.50 -1.46 -0.14", "N -1.27 -2.15 0.06"], "top_of_the_path": ["Cs -0.47 0.31 0.03", "B -2.39 0.43 2.55", "B -2.41 2.89 -0.43", "N -1.26 2.34 -1.04", "B 1.26 -3.62 0.25", "B 0.08 -1.74 1.17", "N 1.24 -2.16 0.37", "B 1.58 0.85 -1.27", "N 2.51 0.02 -0.50", "B -0.01 3.00 -1.02", "N 1.34 2.27 -1.09", "N 0.04 4.41 -0.68", "B 2.46 -1.41 -0.07", "N 3.72 -2.13 -0.06", "B 3.77 0.75 -0.36", "B 2.55 2.95 -0.67", "N 3.78 2.19 -0.47", "N -3.78 -2.22 0.58", "B -3.79 0.73 0.52", "N -2.78 -0.10 1.34", "N -3.63 2.11 0.07", "B -1.27 -3.67 0.56", "N 0.01 -4.34 0.36", "B -2.59 -1.57 1.03", "N -1.29 -2.28 1.00"]}, "run_times": ["relaxation with r²SCAN+rVV10 in our DFT code (2 atoms): 4 s on 8 vCPUs (AMD EPYC).", "starting structures, relaxed by the learned potential PET-MAD-S 1.6 (71 atoms): 65 s on 4 vCPUs (AMD EPYC).", "r²SCAN+rVV10 relaxations in our DFT code, with searches for lower electronic states, 26 runs (71 to 72 atoms): 63 to 532 s each on 16 vCPUs (AMD EPYC, Intel Xeon).", "a search for resting places and paths, by the learned potential PET-MAD-S 1.6 (72 atoms): 1,095 s on 8 vCPUs (Intel Xeon).", "r²SCAN+rVV10 climbing elastic band in our DFT code, with a search for lower electronic states at its top, 5 runs (72 atoms): 381 to 2,339 s each on 16 vCPUs (AMD EPYC, Intel Xeon, Intel Xeon 6975P-C).", "single points in our DFT code, with searches for lower electronic states, by r²SCAN+rVV10, rev-vdW-DF2, RPBE, 5 runs (1 to 72 atoms): 53 to 278 s each on 16 vCPUs (AMD EPYC, Intel Xeon).", "HSE06+rVV10 single point in our DFT code, started from r²SCAN+rVV10's, with searches for lower electronic states, 3 runs (72 atoms): 254 to 508 s each on 16 vCPUs (AMD EPYC, Intel Xeon).", "single points in our DFT code, with searches for lower electronic states, by r²SCAN+rVV10 (71 atoms): 244 s on 16 vCPUs (Intel Xeon).", "HSE06+rVV10 single point in our DFT code, started from r²SCAN+rVV10's, with searches for lower electronic states, 2 runs (1 to 71 atoms): 12 to 21 s each on one H200.", "r²SCAN+rVV10 relaxation of the solid metal in our DFT code (1 atoms): 27 s on 8 vCPUs (AMD EPYC)."]}